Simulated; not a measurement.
{"formula": "Y4PtSn8", "space_group": "Pmm2", "property": "relaxed structure and formation energy", "method": {"name": "r²SCAN", "program": "dft", "known_error": "On alloys and other crystals with few anions or none in our tests, it missed measured formation enthalpies by 0.05 eV per atom and volumes by 1.5% on average. Its competing phases and elements may have used any of our builds. Put on one zero, their energies agreed within 0.13 meV per atom in nine of ten, but about one magnetic run in fifty ended in another state."}, "notes": ["A learned potential took the relaxation's first steps, and DFT finished it. No distortion of lower symmetry was looked for, except any that an order of spins or orbitals brings, so the crystal may be unstable against one.", "The values with spin–orbit coupling rest on a further run, with no atom moved. All the others leave it out.", "The hull is built from a list of measured and predicted phases of these elements, in the same method. Most of those were relaxed by a learned potential and then loosely by DFT, which in a few left the potential's cell as it was.", "In our tests the cohesive energies of 22 transition metals missed by 0.4 eV per atom on average, and a compound carries its elements' errors in proportion.", "The states at the Fermi level are averaged over about 0.1 eV.", "A label such as Y1 counts that element's sites, in the structure's order.", "The formation energy is relative to hcp Y (ferromagnetic in r²SCAN, unlike the real metal; the moments lower that metal by about 40 meV per Y atom), fcc Pt and grey Sn.", "Our list of phases has no other structure of this formula, so none was compared.", "r²SCAN puts grey tin, the reference for Sn, about 0.1 eV per atom too far below white tin, the metal (against the real difference in Mehl et al., arXiv:2010.07168). So a metal's formation energy can be about 0.1 eV too high for each Sn atom, as our fit to measured intermetallics also finds, with a wide scatter. That changes its energy above the hull only where elemental Sn is a competing phase."], "structure": {"cell": {"a": 4.351, "b": 4.387, "c": 17.465}, "sites": [["Y", "1a", 0, 0, 0], ["Y", "1b", 0, 0.5, 0.4827], ["Y", "1c", 0.5, 0, 0.1981], ["Y", "1d", 0.5, 0.5, 0.7009], ["Pt", "1a", 0, 0, 0.7721], ["Sn", "1a", 0, 0, 0.3426], ["Sn", "1a", 0, 0, 0.6251], ["Sn", "1b", 0, 0.5, 0.1608], ["Sn", "1b", 0, 0.5, 0.8617], ["Sn", "1c", 0.5, 0, 0.5161], ["Sn", "1c", 0.5, 0, 0.8631], ["Sn", "1d", 0.5, 0.5, 0.0473], ["Sn", "1d", 0.5, 0.5, 0.3368]], "relaxed_in": "r²SCAN", "before_relaxation": {"source": "a guess, made by putting other elements into a known structure and scaling its cell", "space_group": "Pmm2", "cell": {"a": 4.398, "b": 4.422, "c": 17.281}, "sites": [["Y", "1a", 0, 0, 0], ["Y", "1b", 0, 0.5, 0.4804], ["Y", "1c", 0.5, 0, 0.193], ["Y", "1d", 0.5, 0.5, 0.6942], ["Pt", "1a", 0, 0, 0.7715], ["Sn", "1a", 0, 0, 0.3382], ["Sn", "1a", 0, 0, 0.6222], ["Sn", "1b", 0, 0.5, 0.1607], ["Sn", "1b", 0, 0.5, 0.861], ["Sn", "1c", 0.5, 0, 0.5089], ["Sn", "1c", 0.5, 0, 0.8623], ["Sn", "1d", 0.5, 0.5, 0.0416], ["Sn", "1d", 0.5, 0.5, 0.334]]}}, "values": {"formation_energy_eV_per_atom": -0.664, "energy_above_hull_meV_per_atom": 52, "cohesive_energy_eV_per_atom": 4.38, "band_gap_eV": 0.0, "states_at_fermi_level_per_eV_per_atom": 0.35, "unenhanced_sommerfeld_coefficient_mJ_per_K2_per_mol_of_atoms": 0.82, "density_g_per_cm3": 7.47, "volume_Å3_per_atom": 25.64, "magnetic_order": "none", "formation_energy_with_spin_orbit_eV_per_atom": -0.661, "band_gap_with_spin_orbit_eV": 0.0, "states_at_fermi_level_with_spin_orbit_per_eV_per_atom": 0.35, "dimensions_of_bonding": 3, "is_polar": true, "nearest_neighbours_Å": {"Pt–Sn": 2.57, "Sn–Sn": 2.89, "Y–Sn": 3.14, "Y–Pt": 3.33}, "neighbours": {"Y1 and Y3": "10 Sn at 3.16 to 3.56 Å", "Y2": "10 Sn at 3.14 to 3.35 Å", "Y4": "4 Pt at 3.33 Å and 10 Sn at 3.36 to 3.90 Å", "Pt": "5 Sn (1 at 2.57 and 4 at 2.69 Å) and 4 Y at 3.33 Å", "Sn1 and Sn8": "4 Sn at 3.09 Å and 4 Y at 3.27 to 3.35 Å", "Sn2": "1 Pt at 2.57 Å, 2 Sn at 2.89 Å and 6 Y (2 at 3.32 and 4 at 3.36 Å)", "Sn3 and Sn5": "2 Sn at 2.89 to 2.94 Å and 6 Y (4 at 3.14 to 3.16 and 2 at 3.56 to 3.90 Å) [more Sn from 3.73 Å]", "Sn4 and Sn6": "2 Pt at 2.69 Å (108 to 109° apart), 4 Sn at 3.09 Å and 4 Y at 3.23 to 3.58 Å", "Sn7": "2 Sn at 2.94 Å and 6 Y (4 at 3.20 and 2 at 3.43 Å)"}, "lowest_mixture_of_other_formulas": [{"formula": "Y2Sn5", "space_group": "Pmmn", "share_of_atoms": 0.538, "formation_energy_eV_per_atom": -0.549, "structure_is_by_analogy": true}, {"formula": "YSn2", "space_group": "Cmcm", "share_of_atoms": 0.231, "formation_energy_eV_per_atom": -0.639, "structure_is_from": "the Materials Project"}, {"formula": "YPtSn", "space_group": "P-62m", "share_of_atoms": 0.231, "formation_energy_eV_per_atom": -1.183, "structure_is_by_analogy": true}], "energy_above_that_mixture_meV_per_atom": 52}, "notes_on_the_results": {"notes": ["No lower state came from starting with parallel or opposed spins."]}, "run_times": {"relaxation_and_ground_state": ["The learned potential PET-MAD, first guess at the structure, which DFT may not use (13 atoms): 12 s on 4 vCPUs (AMD EPYC).", "r²SCAN single point, 13 runs (13 atoms): from 21 s (98 k-points, light settings) to 61 s (98 k-points, spin-polarised, light settings) on 4 vCPUs (AMD EPYC), summing to 10 min.", "r²SCAN single point, 3 runs: from 15 s (13 atoms, 256 k-points) to 44 s (26 atoms, 56 k-points, spin-polarised, light settings) on 16 vCPUs (AMD EPYC), summing to 99 s.", "r²SCAN relaxation (13 atoms, 140 k-points, 6 steps): 27 s on 16 vCPUs (AMD EPYC).", "r²SCAN single point with band energies (13 atoms, 160 k-points, bands at 160 k-points): 28 s on 16 vCPUs (AMD EPYC).", "r²SCAN single point with density of states (13 atoms, 70 k-points, 560-point k-mesh for the density of states): 20 s on 16 vCPUs (AMD EPYC).", "r²SCAN+SOC single point with density of states (13 atoms, 70 k-points, 560-point k-mesh for the density of states): 99 s on 16 vCPUs (AMD EPYC).", "Together these used 1.9 vCPU-hours."]}}